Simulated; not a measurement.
{"formula": "Sc4CoPt3", "space_group": "I4/mmm", "property": "orbital make-up of the electronic states", "method": {"name": "r²SCAN, with Löwdin's projections of the states", "program": "our DFT code", "known_error": "In our tests on 61 crystals, our DFT code and VASP agreed within 0.05 eV on a centre and 1 point on a share nine times in ten, but another choice of orbitals often changes a share by 10 to 60% of itself, and typically moves a centre by 0.1 eV, or by 0.3 for an early metal's d and 0.7 for a metal's p."}, "notes": ["Our DFT code projects the states on free atoms' orbitals, made orthogonal by Löwdin's method, and our own script averages over energy, so counts and shares are approximate.", "A shell's centre is the mean energy of the middle 80% of its filled states, over all its element's atoms, and its marks are the means around their 10% and 90% points. Its count includes its share of the bonds, so a formally empty shell has one too.", "Energies are from the Fermi level, and states are counted down to −12 eV, or −17 for Sc 3d. A shell may have gaps between its marks, so its centre is a mean and needn't be a level. Weight in a distant band can pull a mark far out, and the centre too.", "Densities of states are of both spins, and are converged to about 5%, except beside narrow peaks and in dips. Those at the Fermi level are averaged over about 0.1 eV, so beside a steep edge they take in its tail.", "The rest of the states lies in shells that aren't named, such as most elements' outer s, or in no orbital, as between the atoms. Most metals' empty p shells aren't projected on, so their neighbours' counts and shares take in part of that weight.", "The d shell of Sc is wide enough to take in part of the neighbours' states, so its weight in the filled states and at the Fermi level can be too high.", "These states are calculated without spin–orbit coupling, which would split Pt 5d.", "The remaining notes are on the crystal's structure and ground state.", "r²SCAN puts the magnetic metals Cr, Fe and Co too low in energy beside many of their compounds, so one that has been made can seem unstable, most of all where that element is among its competing phases.", "r²SCAN can give a metal moments that are too large, or that the real one lacks, and can choose the wrong order."], "structure": {"cell": {"a": 4.614, "c": 13.042}, "sites": [["Sc", "8g", 0, 0.5, 0.1235], ["Co", "2a", 0, 0, 0], ["Pt", "2b", 0, 0, 0.5], ["Pt", "4e", 0, 0, 0.2385]], "relaxed_in": "r²SCAN", "starting_structure": "a guess, made by putting other elements into another crystal's structure, and relaxing or resizing it with learned potentials"}, "values": {"filled_shells": {"Sc 3d": {"electrons_per_atom": 1.9, "centre_eV": -2.73, "lower_mark_eV": -5.0, "upper_mark_eV": -0.4}, "Co 3d": {"electrons_per_atom": 7.8, "centre_eV": -2.18, "lower_mark_eV": -3.7, "upper_mark_eV": -1.3}, "Pt 5d": {"electrons_per_atom": 9.0, "centre_eV": -3.92, "lower_mark_eV": -4.9, "upper_mark_eV": -2.5}}, "states_at_the_fermi_level_per_eV_per_atom": 0.5, "mean_states_per_eV_per_atom_in_ranges_from_the_fermi_level": {"−1.5 to 0 eV": 0.59, "−0.3 to 0 eV": 0.5, "0 to 0.3 eV": 0.52, "0 to 1.5 eV": 0.87}, "shares_at_the_fermi_level_percent": {"Sc 3d": 47, "Pt 5d": 16, "Co 3d": 6, "the rest": 31}, "states_at_the_fermi_level_per_eV_per_atom_of_its_element": {"Sc 3d": 0.48, "Co 3d": 0.25, "Pt 5d": 0.21}}, "ground_state": {"method": "r²SCAN", "program": "our DFT code", "energy_above_hull_meV_per_atom": 4, "magnetic_order": "ferromagnetic"}, "notes_on_the_results": {"notes": ["Within 1.5 eV of the Fermi level the density of states, per eV and atom and averaged over about 0.1 eV, is highest (1.62) at the lower end of that range. Within 1.5 eV of the Fermi level it is lowest (0.35) at −0.65 eV."]}, "run_times": {"this_property": ["Our DFT code, r²SCAN single point with density of states (8 atoms, 8×8×8 k-mesh, 15×15×15 k-mesh for the density of states, spin-polarised): 36 s on 16 vCPUs (AMD EPYC)."]}}